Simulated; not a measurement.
{"formula": "C13H12N4O2", "space_group": "P2_1/m", "property": "band gap", "method": {"name": "HSE06, without phonons or spin–orbit coupling, but for the values that name the coupling", "program": "dft", "known_error": ""}, "notes": ["Coordinates of k are in the reciprocal axes of the conventional cell."], "values": {"band_gap_eV": 2.41, "gap_type": "direct", "valence_top_at": "zone-boundary point k = (0.5, 0, −0.5)", "conduction_bottom_at": "zone-boundary point k = (0.5, 0, −0.5)", "least_direct_gap_eV": 2.41, "band_gap_with_spin_orbit_eV": 2.41}, "structure": {"cell": {"a": 7.718, "b": 6.19, "c": 12.203, "beta": 94.91}, "sites": [["C", "2e", 0.0182, 0.25, 0.4872], ["C", "2e", 0.0575, 0.25, 0.6006], ["C", "2e", 0.2434, 0.25, 0.6456], ["C", "2e", 0.4287, 0.25, 0.2587], ["C", "2e", 0.4274, 0.25, 0.9171], ["C", "2e", 0.5893, 0.25, 0.1012], ["C", "2e", 0.5899, 0.25, 0.9853], ["C", "2e", 0.7462, 0.25, 0.1674], ["C", "2e", 0.7305, 0.25, 0.5118], ["C", "2e", 0.7501, 0.25, 0.9394], ["C", "2e", 0.7692, 0.25, 0.6256], ["C", "2e", 0.9025, 0.25, 0.119], ["C", "2e", 0.905, 0.25, 0.005], ["H", "2e", 0.0276, 0.25, 0.9683], ["H", "2e", 0.1225, 0.25, 0.4329], ["H", "2e", 0.1545, 0.25, 0.7979], ["H", "2e", 0.2916, 0.25, 0.2735], ["H", "2e", 0.3076, 0.25, 0.9586], ["H", "2e", 0.5963, 0.25, 0.4779], ["H", "2e", 0.6645, 0.25, 0.6796], ["H", "2e", 0.7488, 0.25, 0.2562], ["H", "2e", 0.7507, 0.25, 0.8508], ["H", "2e", 1.0237, 0.25, 0.171], ["H", "4f", 0.4909, 0.1048, 0.2948], ["O", "2e", 0.3632, 0.25, 0.5856], ["O", "2e", 0.4321, 0.25, 0.1421], ["N", "2e", 0.2642, 0.25, 0.757], ["N", "2e", 0.4245, 0.25, 0.8113], ["N", "2e", 0.8548, 0.25, 0.4423], ["N", "2e", 0.9328, 0.25, 0.6703]], "relaxed_in": "r²SCAN+rVV10", "starting_structure": "a measured one from the Crystallography Open Database"}, "ground_state": {"method": "r²SCAN+rVV10", "program": "dft", "energy_above_hull_meV_per_atom": 278, "band_gap_eV": 1.69, "magnetic_order": "none"}, "notes_on_the_results": {"notes": ["Spin–orbit coupling doesn't change the gap in r²SCAN on this structure, and so is taken not to change HSE06's."]}, "run_times": {"this_property": ["HSE06 single point with band energies (62 atoms, 18 k-points, bands at 6 k-points): 61 s on 32 vCPUs (Intel Xeon).", "r²SCAN single point, 2 runs (62 atoms): 9 s (18 k-points) and 10 s (72 k-points) on 16 vCPUs.", "r²SCAN single point with band energies, 2 runs (62 atoms, 18 k-points): 11 s (bands at 52 k-points) and 18 s (bands at 25 k-points) on 16 vCPUs.", "r²SCAN+SOC single point with band energies (62 atoms, 18 k-points, with a search for the band edges over many further k-points): 43 s on 16 vCPUs (Intel Xeon).", "Together these used 57 vCPU-minutes.", "Of these, the runs added for a study of the band edges with spin–orbit coupling (methods run: r²SCAN, r²SCAN+SOC) used 24 vCPU-minutes.", "A calculation may also rest on runs that weren't added for it."]}}